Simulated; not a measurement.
{"formula": "As2P", "space_group": "C2/m", "property": "lattice thermal conductivity", "of": {"temperature_K": 300}, "method": {"name": "the phonons' Boltzmann equation with three-phonon, four-phonon and isotope scattering, and wave-like tunnelling between branches, on forces from r²SCAN+rVV10", "program": "The DFT code, phono3py 4.13 and FourPhonon 1.3, with our own scripts for the force constants", "known_error": "In our test of r²SCAN+rVV10 near 300 K on 14 crystals of layers or chains, and none of molecules, it was typically a factor of 1.4 from the measured value, and mostly too high."}, "notes": ["As and P are ordered here on sites with like surroundings, over which a real sample may mix them at random. The conductivity is the ordered model's. Scattering by disorder is left out, so the disordered alloy's may be several times lower, above all where it mixes unlike masses.", "The conductivity is a mean over directions, for the perfect lattice as it is at 0 K, whether or not that survives to this temperature.", "The force constants were fitted to the forces in 244 randomly displaced supercells, with Born charges found by perturbation theory with r²SCAN.", "Across weak bonds the value is the least sure: in three layered crystals, other random supercells moved it by 11 to 24%, and the ratio of the best direction to the worst by up to 37%.", "The strongest bonds set the cubic forces' share, which says little of a loosely held atom.", "The carriers' medians are weighted by the heat that each mode carries, and that of the free path needn't be the product of the other two. These medians follow whichever modes still carry the heat, so more scattering can raise them.", "The carriers' speed along a direction is only its part that way, and the figures that name no direction are of the mean.", "Branches are counted from the lowest at each wavevector.", "The phonons' mesh has 1,890 wavevectors, and a listed mode's share of the heat is that of all its equivalent wavevectors together. The modes nearest Γ also stand for the longer waves that the mesh misses, so their shares, and those of the lowest frequencies, depend on the mesh.", "The grains' walls are taken to scatter every phonon. The values by axis within one grain include tunnelling.", "An element's sites are numbered in the order in which the structure lists them.", "Wavevectors q are in the reciprocal axes of the conventional cell.", "The remaining notes are on the crystal's structure and ground state.", "The gap in r²SCAN+rVV10 is typically 20 to 30% too narrow, by our tests."], "caution": "Some of these results are doubtful; see the notes after them.", "values": {"conductivity_W_per_m_K": 13, "conductivity_by_axis_W_per_m_K": {"a": 2.9, "b": 29, "c": 3.7}, "principal_conductivities_W_per_m_K": [1.9, 7.3, 29], "isotopically_pure_conductivity_W_per_m_K": 13, "conductivity_in_100_nm_grains_W_per_m_K": 7.0, "conductivity_by_axis_within_one_100_nm_grain_W_per_m_K": {"a": 1.8, "b": 16, "c": 2.1}, "frequency_below_which_heat_is_carried_in_100_nm_grains_cm-1": {"50%": 68, "90%": 136}, "percent_of_heat_by_the_lowest_three_branches_in_100_nm_grains": 56, "lattice_thermal_diffusivity_mm2_per_s": 8.7, "isochoric_heat_capacity_MJ_per_m3_K": 1.46, "heat_carriers": {"median_free_path_nm": 68, "median_speed_km_per_s": 2.3, "median_lifetime_ps": 25, "percent_of_heat_capacity_that_carries_half_the_heat": 2.9}, "heat_carriers_along_the_best_direction": {"median_speed_km_per_s": 2.4, "median_lifetime_ps": 23, "percent_of_heat_capacity_that_carries_half_the_heat": 2.2}, "heat_carriers_along_the_worst_direction": {"median_speed_km_per_s": 1.1, "median_lifetime_ps": 35, "percent_of_heat_capacity_that_carries_half_the_heat": 0.56}, "frequency_below_which_heat_is_carried_cm-1": {"50%": 53, "90%": 123}, "percent_of_heat_by_frequency_cm-1": {"0 to 20": 10, "20 to 40": 26, "40 to 60": 22, "60 to 80": 14, "80 to 100": 12, "100 to 120": 4, "120 to 140": 6, "140 to 160": 2, "over 160": 3}, "percent_of_heat_by_branch": {"1": 17, "2": 24, "3": 26, "4": 14, "5": 6, "6": 3, "7 to 18": 11}, "modes_that_carry_the_most_heat": [{"branch": 3, "at": "q = (1/5, 1/21, −1/9)", "equivalent_wavevectors": 4, "frequency_cm-1": 27, "speed_km_per_s": 5.3, "lifetime_ps": 110, "percent_of_heat": 2.5}, {"branch": 3, "at": "q = (0, 1/21, 0)", "equivalent_wavevectors": 2, "frequency_cm-1": 26, "speed_km_per_s": 5.6, "lifetime_ps": 200, "percent_of_heat": 2.5}, {"branch": 3, "at": "q = (1/5, 1/21, 0)", "equivalent_wavevectors": 4, "frequency_cm-1": 33, "speed_km_per_s": 5.2, "lifetime_ps": 67, "percent_of_heat": 1.4}, {"branch": 3, "at": "q = (0, 1/21, 1/9)", "equivalent_wavevectors": 4, "frequency_cm-1": 35, "speed_km_per_s": 5.1, "lifetime_ps": 57, "percent_of_heat": 1.2}, {"branch": 2, "at": "q = (0, 1/21, 1/9)", "equivalent_wavevectors": 4, "frequency_cm-1": 14, "speed_km_per_s": 2.3, "lifetime_ps": 230, "percent_of_heat": 0.9}, {"branch": 2, "at": "q = (0, 1/21, 0)", "equivalent_wavevectors": 2, "frequency_cm-1": 15, "speed_km_per_s": 3.2, "lifetime_ps": 210, "percent_of_heat": 0.9}, {"branch": 3, "at": "q = (1/5, 0, 0)", "equivalent_wavevectors": 2, "frequency_cm-1": 15, "speed_km_per_s": 3.0, "lifetime_ps": 180, "percent_of_heat": 0.8}, {"branch": 3, "at": "q = (2/5, 1/21, −1/9)", "equivalent_wavevectors": 4, "frequency_cm-1": 33, "speed_km_per_s": 4.9, "lifetime_ps": 50, "percent_of_heat": 0.8}], "heat_capacity_weighted_anharmonic_linewidth_percent_of_frequency": 0.57, "cubic_forces_at_classical_thermal_displacements_percent_of_harmonic": 14, "four_phonon_percent_of_heat_carrying_phonons_scattering": 10, "tunnelling_percent_of_conductivity": 0}, "structure": {"cell": {"a": 13.554, "b": 3.495, "c": 7.327, "beta": 117.38}, "sites": [["As", "4i", 0.0669, 0, 0.4279], ["As", "4i", 0.3224, 0, 0.0627], ["P", "4i", 0.3149, 0, 0.3777]], "relaxed_in": "r²SCAN+rVV10", "starting_structure": "a calculated one from the Alexandria database"}, "ground_state": {"method": "r²SCAN+rVV10", "program": "dft", "energy_above_hull_meV_per_atom": 68, "magnetic_order": "none"}, "notes_on_the_results": {"notes": ["The direction of the lowest principal value lies 27° from a.", "The conductivity would be 14% higher without four-phonon scattering, and 12% lower in the relaxation-time approximation.", "Our own correction for the longest sound waves, which phono3py's mesh samples poorly, gives 6% of the conductivity.", "By the fitted force constants, the lowest optical mode at Γ is 51 cm⁻¹, moving the atoms mostly along a, with 94% of its kinetic energy on As (50% on As2 and 44% on As1); and the lowest mode of the waves that double the cell, at q = (1, 0, 1/2), is 15 cm⁻¹, with 87% of its kinetic energy on As (48% on As2 and 39% on As1) and 13% on P. Under 40 cm⁻¹ the fit can be off by tens of cm⁻¹, and can hide a weak instability. A mode can be low because its atoms are heavy, so these shares needn't show which atom is held most loosely.", "In its harmonic spectrum, by frozen waves, a mode at Γ or on the zone's boundary is too soft, beside the calculation's noise, to be sure of its frequency or that it's real.", "The remaining notes are on the crystal's structure and ground state.", "Another structure of this formula, one from Alexandria in space group Cm, lies 26 meV per atom below the crystal."]}, "run_times": {"this_property": ["Drawing of randomly displaced supercells: 3 s on 4 vCPUs (Intel Xeon).", "r²SCAN+rVV10 single point, 122 runs: from 6 s (24 atoms, 15 k-points) to 28 s (30 atoms, 32 k-points) on 16 vCPUs (AMD EPYC), summing to 21 min.", "r²SCAN+rVV10 single point, 126 runs: from 9 s (18 atoms, 12 k-points) to 26 s (24 atoms, 12 k-points) on 4 vCPUs (AMD EPYC), summing to 33 min.", "r²SCAN DFPT permittivity and Born charges with their ground state (6 atoms, 144 k-points, 972-point k-mesh for the density and further k-points of its own for the field's response): 62 s on 16 vCPUs (AMD EPYC).", "phono3py and FourPhonon, phonon Boltzmann transport with three-phonon scattering and randomly sampled four-phonon processes, after a fit of force constants to given forces (6 atoms, 1,890 three-phonon q-points): 6.3 min on 16 vCPUs (AMD EPYC).", "Together these used 9.9 vCPU-hours."]}}